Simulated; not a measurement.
{"material": "amorphous Zr₀.₉Ba₀.₁O₁.₃₈N₀.₃₅ on GaN", "family": "amorphous insulators on GaN and silicon carbide", "design": {"channel": "GaN", "host": "Zr", "guest": "Ba", "share": 0.1, "nitrogen": 0.2}, "what": "one cell of amorphous Zr₀.₉Ba₀.₁O₁.₃₈N₀.₃₅", "formula": "Ba4Zr33N12O52", "method": "Quenched from the melt with the learned potential PET-MAD, which also gave the vibrations, and relaxed with its cell in r²SCAN (our DFT code). The gap with vibrations is from one snapshot, so its difference from the gap at rest is noisy. A gap is at Γ. It passes over one filled level for every 20 anions, and up to as many empty ones that are spread over fewer than ten atoms. The optical permittivity is from r²SCAN in VASP.", "check_against_measurements": {"summary": "Barriers for holes were compared with 18 photoemission values from three groups, mostly of simple oxides on GaN. A change of insulator within one group's values was 0.63 eV off, against 1.03 eV for predicting no change, but among the metal oxides alone it was hardly better than predicting no change. Barriers for electrons failed the same check (1.6 eV off, no better than no change), and oxynitrides, the interface's own dipole and the other properties are unchecked.", "properties": {"barrier for holes": {"bar": "missed, with an error in a change of 0.63 eV, where 0.5 was allowed and predicting no change gives 1.03", "least_change_taken_as_resolved": "0.65 eV"}}, "failed": {"barrier for electrons": "an error in a change of 1.63 eV, against a bar of 0.50 and 1.60 for predicting no change"}}, "known_limit": "Against 12 measured cases on GaN and SiC, ten of this method's conduction edges were within about 0.8 eV, as often high as low. MgO's was about 3 eV too low, and that of an oxide of Al and Ti 1.5 eV too high. So a change in the barrier for electrons between insulators was no better than predicting none.", "caveats": ["By our own rule, a cell is partly crystallised if its cations' strongest Bragg peak is over half a perfect crystal's. Glassy ones have 0.15 to 0.4 of it, and some lie between.", "The hybrid's gaps of these glasses can miss those of real films by about 2 eV either way. Silica's is 9.9 eV against a measured 8.9 (Afanas'ev and Stesmans, 2000), and MgO's barriers on GaN are 2.3 eV for holes and 0.1 for electrons, against a measured 1.2 and 2.8 (Supardan and colleagues, 2019)."], "quench_ps": 13.8, "partly_crystallised": false, "density_g_cm3": 5.451, "optical_permittivity_zz": 4.915, "gap_ev": {"r2scan": 3.394, "hse06": 4.258, "dielectric_dependent_pbe0": 4.628, "dielectric_dependent_pbe0_with_vibrations": 4.477}, "cations": {"Ba": {"anions_around": 6.0, "median_bond_angstrom": 2.739}, "Zr": {"anions_around": 6.394, "median_bond_angstrom": 2.149}}, "largest_force_left_ev_angstrom": 0.057, "structure_from_learned_potential": {"lattice_angstrom": [[11.202, 0.0, 0.0], [0.0, 11.202, 0.0], [0.0, 0.0, 11.202]], "sites_fractional": [["Ba", 0.8156, 0.0128, 0.3777], ["Zr", 0.3136, 0.4412, 0.3025], ["Zr", 0.8017, 0.344, 0.3889], ["O", 0.3652, 0.0718, 0.2369], ["Zr", 0.7786, 0.2904, 0.6736], ["O", 0.0449, 0.0609, 0.2944], ["O", 0.9569, 0.8868, 0.8053], ["Zr", 0.836, 0.0398, 0.8217], ["O", 0.8088, 0.2305, 0.8623], ["O", 0.2727, 0.2976, 0.4141], ["O", 0.1301, 0.4965, 0.5592], ["Zr", 0.5957, 0.8102, 0.6285], ["O", 0.908, 0.4083, 0.7723], ["N", 0.2642, 0.7755, 0.8057], ["N", 0.3506, 0.3137, 0.9431], ["Zr", 0.2251, 0.6668, 0.1054], ["O", 0.9801, 0.333, 0.3279], ["Zr", 0.2362, 0.3527, 0.5942], ["Ba", 0.1497, 0.8517, 0.4122], ["Zr", 0.4699, 0.4642, 0.0474], ["Zr", 0.4746, 0.672, 0.3422], ["Zr", 0.8891, 0.802, 0.6495], ["O", 0.4549, 0.0806, 0.0126], ["O", 0.4113, 0.1084, 0.7685], ["O", 0.1232, 0.7431, 0.2267], ["O", 0.8821, 0.3861, 0.5514], ["O", 0.0976, 0.2273, 0.5422], ["Zr", 0.215, 0.659, 0.6715], ["Zr", 0.7133, 0.8897, 0.0896], ["O", 0.4784, 0.8777, 0.7821], ["Zr", 0.1121, 0.2141, 0.3588], ["Zr", 0.0338, 0.4015, 0.1561], ["Zr", 0.2245, 0.4415, 0.8725], ["O", 0.8627, 0.6367, 0.5411], ["O", 0.9436, 0.252, 0.0752], ["N", 0.0746, 0.7022, 0.9932], ["Zr", 0.1191, 0.8689, 0.8901], ["Zr", 0.3277, 0.202, 0.1166], ["O", 0.7101, 0.2373, 0.5124], ["Zr", 0.5478, 0.0172, 0.8709], ["O", 0.6087, 0.9556, 0.2169], ["N", 0.6388, 0.4223, 0.6907], ["Zr", 0.74, 0.5743, 0.1392], ["O", 0.3975, 0.5796, 0.1922], ["O", 0.9298, 0.5547, 0.1394], ["O", 0.3323, 0.8063, 0.0529], ["O", 0.549, 0.8618, 0.9987], ["Zr", 0.7552, 0.6838, 0.406], ["Zr", 0.506, 0.2889, 0.7727], ["O", 0.6224, 0.4441, 0.144], ["O", 0.7884, 0.505, 0.9699], ["N", 0.157, 0.2848, 0.7716], ["O", 0.8486, 0.64, 0.7747], ["O", 0.9032, 0.137, 0.6815], ["Zr", 0.971, 0.7875, 0.1413], ["O", 0.0906, 0.5598, 0.7865], ["O", 0.1754, 0.5102, 0.2073], ["Zr", 0.4407, 0.7315, 0.8985], ["Zr", 0.2603, 0.1568, 0.8538], ["N", 0.3861, 0.5325, 0.4386], ["O", 0.8743, 0.9657, 0.1358], ["O", 0.7643, 0.2171, 0.2795], ["O", 0.2355, 0.0259, 0.5407], ["N", 0.1841, 0.0055, 0.7711], ["O", 0.9876, 0.092, 0.9167], ["O", 0.7707, 0.5126, 0.3257], ["O", 0.8073, 0.7395, 0.0519], ["Zr", 0.9577, 0.5758, 0.925], ["N", 0.1678, 0.2603, 0.1897], ["Zr", 0.0361, 0.0908, 0.107], ["Ba", 0.4758, 0.1441, 0.457], ["O", 0.9803, 0.9416, 0.5572], ["Zr", 0.0774, 0.0725, 0.6346], ["N", 0.4188, 0.3251, 0.6206], ["Zr", 0.9672, 0.5248, 0.638], ["O", 0.4917, 0.9368, 0.5637], ["O", 0.7311, 0.9012, 0.7395], ["O", 0.7522, 0.8366, 0.523], ["Zr", 0.3274, 0.9236, 0.6688], ["O", 0.8701, 0.7795, 0.2987], ["O", 0.7133, 0.0218, 0.9613], ["Zr", 0.9811, 0.2794, 0.8848], ["O", 0.301, 0.7758, 0.5656], ["O", 0.0826, 0.9191, 0.063], ["O", 0.4198, 0.3407, 0.1911], ["N", 0.5847, 0.6679, 0.496], ["O", 0.5674, 0.617, 0.9842], ["O", 0.5721, 0.3973, 0.9097], ["N", 0.5378, 0.6533, 0.7425], ["Ba", 0.7008, 0.24, 0.0688], ["O", 0.0516, 0.7203, 0.6253], ["O", 0.6316, 0.152, 0.763], ["Zr", 0.4374, 0.9273, 0.1575], ["O", 0.2021, 0.106, 0.0158], ["O", 0.6365, 0.6935, 0.2455], ["N", 0.0687, 0.4246, 0.9733], ["Zr", 0.6708, 0.5443, 0.8313], ["O", 0.3922, 0.8215, 0.2972], ["O", 0.3153, 0.5064, 0.7124], ["Zr", 0.4931, 0.5222, 0.6024], ["O", 0.3301, 0.5728, 0.9623]]}, "structure_after_r2scan": {"lattice_angstrom": [[11.128, -0.042, 0.141], [-0.042, 11.194, 0.311], [0.141, 0.311, 11.161]], "sites_fractional": [["Ba", 0.8168, 0.0182, 0.3794], ["Zr", 0.3119, 0.427, 0.2965], ["Zr", 0.8008, 0.3458, 0.3942], ["O", 0.3401, 0.0555, 0.236], ["Zr", 0.7851, 0.2928, 0.6818], ["O", 0.0467, 0.0642, 0.2916], ["O", 0.9731, 0.903, 0.787], ["Zr", 0.8347, 0.0364, 0.8272], ["O", 0.8126, 0.2294, 0.8683], ["O", 0.2818, 0.2881, 0.4293], ["O", 0.1365, 0.4992, 0.5583], ["Zr", 0.5977, 0.8175, 0.6252], ["O", 0.9102, 0.4125, 0.7749], ["N", 0.2709, 0.7707, 0.785], ["N", 0.358, 0.3179, 0.9449], ["Zr", 0.239, 0.676, 0.129], ["O", 0.9756, 0.3146, 0.3328], ["Zr", 0.241, 0.3533, 0.5981], ["Ba", 0.1566, 0.8673, 0.3966], ["Zr", 0.4753, 0.4575, 0.0446], ["Zr", 0.4663, 0.6652, 0.3393], ["Zr", 0.8921, 0.8071, 0.6471], ["O", 0.4425, 0.0743, 0.013], ["O", 0.4186, 0.1164, 0.7777], ["O", 0.1063, 0.7335, 0.2351], ["O", 0.8856, 0.3928, 0.5517], ["O", 0.0978, 0.2233, 0.555], ["Zr", 0.2184, 0.6606, 0.6523], ["Zr", 0.7033, 0.8698, 0.1096], ["O", 0.4815, 0.881, 0.7786], ["Zr", 0.1188, 0.2052, 0.373], ["Zr", 0.039, 0.4008, 0.1633], ["Zr", 0.2292, 0.4498, 0.8749], ["O", 0.8637, 0.641, 0.5337], ["O", 0.947, 0.2499, 0.0849], ["N", 0.0777, 0.6995, 0.9965], ["Zr", 0.1466, 0.8557, 0.8939], ["Zr", 0.3221, 0.2021, 0.1226], ["O", 0.7095, 0.2446, 0.526], ["Zr", 0.5473, 0.0128, 0.8731], ["O", 0.5831, 0.9472, 0.2193], ["N", 0.6423, 0.4271, 0.692], ["Zr", 0.7385, 0.5701, 0.1382], ["O", 0.3998, 0.5691, 0.189], ["O", 0.9266, 0.5485, 0.1485], ["O", 0.3082, 0.8238, 0.0174], ["O", 0.5417, 0.8509, 0.0051], ["Zr", 0.7491, 0.6844, 0.4053], ["Zr", 0.5106, 0.2888, 0.781], ["O", 0.6261, 0.4368, 0.1441], ["O", 0.7948, 0.5063, 0.9705], ["N", 0.1615, 0.2933, 0.7804], ["O", 0.856, 0.6451, 0.7698], ["O", 0.8975, 0.1345, 0.6799], ["Zr", 0.9701, 0.7802, 0.1335], ["O", 0.096, 0.5655, 0.783], ["O", 0.1741, 0.5163, 0.2134], ["Zr", 0.4447, 0.7259, 0.8918], ["Zr", 0.2605, 0.1584, 0.8599], ["N", 0.3913, 0.5203, 0.4351], ["O", 0.8635, 0.9709, 0.134], ["O", 0.7352, 0.223, 0.2949], ["O", 0.2255, 0.0244, 0.5398], ["N", 0.1987, 0.0075, 0.7784], ["O", 0.9858, 0.0941, 0.9156], ["O", 0.7582, 0.515, 0.3339], ["O", 0.8078, 0.7378, 0.0432], ["Zr", 0.964, 0.5781, 0.9239], ["N", 0.1878, 0.286, 0.2159], ["Zr", 0.0162, 0.0762, 0.106], ["Ba", 0.4973, 0.169, 0.4541], ["O", 0.9794, 0.9475, 0.5445], ["Zr", 0.0709, 0.0594, 0.6471], ["N", 0.4242, 0.3309, 0.6297], ["Zr", 0.9697, 0.5305, 0.6337], ["O", 0.4973, 0.9514, 0.5585], ["O", 0.7356, 0.8991, 0.7369], ["O", 0.7537, 0.8373, 0.52], ["Zr", 0.3311, 0.9245, 0.6584], ["O", 0.8389, 0.7899, 0.2784], ["O", 0.7075, 0.0086, 0.9677], ["Zr", 0.985, 0.282, 0.8927], ["O", 0.3123, 0.7824, 0.5466], ["O", 0.0821, 0.9161, 0.0624], ["O", 0.4282, 0.329, 0.1939], ["N", 0.5761, 0.6783, 0.4895], ["O", 0.573, 0.6123, 0.9775], ["O", 0.5859, 0.3913, 0.9141], ["N", 0.5444, 0.6565, 0.7401], ["Ba", 0.6989, 0.2281, 0.0759], ["O", 0.0551, 0.7231, 0.6097], ["O", 0.64, 0.15, 0.7702], ["Zr", 0.4209, 0.927, 0.1437], ["O", 0.1855, 0.132, 0.0258], ["O", 0.6286, 0.6947, 0.2311], ["N", 0.0716, 0.4264, 0.9779], ["Zr", 0.6803, 0.5446, 0.829], ["O", 0.3495, 0.785, 0.2541], ["O", 0.3217, 0.5135, 0.7089], ["Zr", 0.4963, 0.5242, 0.6053], ["O", 0.3324, 0.5762, 0.968]]}, "run_times": ["r²SCAN and HSE06 on the channel's crystal in our DFT code (4 atoms): 11 s on 16 vCPUs (Intel Xeon).", "melt, quench and vibrations of the glass with PET-MAD, 6 runs (101 atoms): 837 to 1,061 s each on 4 vCPUs (Intel Xeon).", "r²SCAN relaxation of the glass in our DFT code, 6 runs (101 atoms): 214 to 710 s each on 16 vCPUs (Intel Xeon).", "levels of the glass in our DFT code, once with HSE06 and twice with dielectric-dependent PBE0, 6 runs (101 atoms): 365 to 1,141 s each on 16 vCPUs (Intel Xeon).", "melt and quench of the insulator on the channel with PET-MAD, 10 runs (285 atoms): 1,297 to 2,014 s each on 16 vCPUs (AMD EPYC).", "r²SCAN relaxation of the stack in our DFT code, 10 runs (375 atoms): 410 to 1,495 s each on 16 vCPUs (Intel Xeon)."]}